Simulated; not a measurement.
{"formula": "YPd6Au6", "space_group": "Immm", "property": "Mössbauer parameters", "of": {"nucleus": "197Au"}, "method": {"name": "r²SCAN", "program": "dft", "known_error": "Those of linear gold(I) were 11 to 38% too small, and those of square-planar gold(III) up to 1.9 mm/s off, most of all where the measured one is near zero."}, "notes": ["Spin–orbit coupling is left out, which can move the gradients at and beside Au. In our tests it moved some heavy elements' by next to nothing, and Bi's in Bi₂Se₃ by over half."], "values": {"sites": {"Au1": {"isomer_shift_mm_per_s": null, "quadrupole_splitting_mm_per_s": 2.52, "Vzz_1e21_V_per_m2": 23.7, "asymmetry": 0.02, "Vzz_axis": "along b (towards a neighbouring Y)"}, "Au2": {"isomer_shift_mm_per_s": null, "quadrupole_splitting_mm_per_s": -1.87, "Vzz_1e21_V_per_m2": -17.2, "asymmetry": 0.36, "Vzz_axis": "along b"}, "Au3": {"isomer_shift_mm_per_s": null, "quadrupole_splitting_mm_per_s": -2.21, "Vzz_1e21_V_per_m2": -20.8, "asymmetry": 0.08, "Vzz_axis": "along b"}}}, "structure": {"cell": {"a": 5.4, "b": 9.128, "c": 9.291}, "sites": [["Y", "2a", 0, 0, 0], ["Pd", "4h", 0, 0.2603, 0.5], ["Pd", "8k", 0.25, 0.25, 0.25], ["Au", "4g", 0, 0.3289, 0], ["Au", "4i", 0, 0, 0.3408], ["Au", "4j", 0.5, 0, 0.1826]], "relaxed_in": "r²SCAN", "starting_structure": "a calculated one from the Alexandria database"}, "ground_state": {"method": "r²SCAN", "program": "dft", "energy_above_hull_meV_per_atom": 72, "magnetic_order": "none"}, "notes_on_the_results": {"notes": ["The parameters are for atoms at rest. Velocities are for the γ ray of 77.3 keV. The splitting has the sign of eQVzz, for the ground level's tabulated quadrupole moment Q of +547 mb (Stone, IAEA, INDC(NDS)-0833, 2021). A site's number counts its element's sites in the structure's order.", "At Au1 the isomer shift comes out as +1.35 mm/s.", "At Au2 the isomer shift comes out as +1.16 mm/s.", "At Au3 the isomer shift comes out as +2.04 mm/s.", "By Löwdin's projections in the DFT code, Au1's d orbitals hold 9.73 electrons, and dxy + dx²−y² − (dxz + dyz)/2 − dz² is −0.01, with z along the axis of Vzz; Au2's d orbitals hold 9.74 electrons, and dxy + dx²−y² − (dxz + dyz)/2 − dz² is +0.05, with z along the axis of Vzz; Au3's d orbitals hold 9.72 electrons, and dxy + dx²−y² − (dxz + dyz)/2 − dz² is +0.03, with z along the axis of Vzz. These counts move charge from anions to cations, so they compare only between sites with like neighbours, and to about 0.03 electron. A positive imbalance makes Vzz more positive, but uneven p orbitals, which aren't counted, often outweigh it.", "The isomer shift is against a source in Pt, from the density at the nucleus by a straight line that is fitted to the measured shifts of 12 sites. It misses those by nearly a fifth of their range, so the shift isn't given as a value."]}, "run_times": {"this_property": ["r²SCAN single point with electric field gradients (13 atoms, 864 k-points): 1.7 min on 4 vCPUs (Intel Xeon).", "r²SCAN single point with electric field gradients on a coarser k-mesh as a check (13 atoms, 384 k-points): 2.5 min on 4 vCPUs (Intel Xeon).", "r²SCAN single point (13 atoms, 384 k-points): 26 s on 16 vCPUs (Intel Xeon).", "Together these used 24 vCPU-minutes."]}}